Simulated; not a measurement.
{"formula": "Mg3As2", "space_group": "Ia-3", "property": "point defect", "of": {"defect": "interstitial As"}, "method": {"name": "r²SCAN supercell at one k-point, searched from several starting structures in PBEsol, corrected for its size, and set against HSE06's band edges", "program": "VASP 6.6.1, with our DFT code for the band edges and the permittivity, and pydefect 0.10.1 for the correction", "known_error": "This sort of defect wasn't checked systematically, but donors' levels deeper than 0.1 eV were 0.4 eV from measured ones on average, and anion vacancies' 0.6 eV, and localised holes were up to 0.8 eV too deep; formation energies were 0.5 eV off for Schottky and Frenkel pairs, nearly all in halides, and a like calculation of neutral oxygen vacancies was 0.8 eV off."}, "notes": ["Aligned by the mean electrostatic potential, HSE06's valence-band top lies 0.24 eV below r²SCAN's, and its conduction-band bottom 0.03 eV below r²SCAN's, whose gap is 1.85 eV with the supercell's settings. Unless it is said below, a deep level stays put while those edges move, so its depth changes by that edge's shift.", "The remaining notes are on the crystal's structure and ground state.", "The gap in r²SCAN is typically 20 to 30% too narrow, by our tests."], "caution": "Some of these results are doubtful; see the notes after them.", "values": {"host_band_gap_eV": 2.05, "stable_charges": [3, 2, 1, 0, -1], "further_charges_may_be_stable": true, "transition_levels": [{"charges": "+3/+2", "above_valence_band_eV": 0.43, "below_conduction_band_eV": 1.62}, {"charges": "+2/+1", "above_valence_band_eV": 0.51, "below_conduction_band_eV": 1.54}, {"charges": "+1/0", "above_valence_band_eV": null, "below_conduction_band_eV": null}, {"charges": "0/-1", "above_valence_band_eV": 1.11, "below_conduction_band_eV": 0.94, "kind": "hole localised at the defect"}], "formation_energy_with_fermi_level_at_valence_band_top_eV": {"+3": 0.28, "+2": 0.71, "+1": 1.22, "0": 1.83, "-1": 2.94, "-2": 5.92}, "formation_energy_with_fermi_level_in_mid_gap_eV": 1.83, "growth_for_these_energies": {"favours_the_defect": "most", "chemical_potentials_from_elements_at_0_K_eV": {"As": -0.06}, "in_equilibrium_with": ["solid MgAs₄ from the Materials Project"]}, "opposite_growth": {"chemical_potentials_from_elements_at_0_K_eV": {"As": -1.99}, "in_equilibrium_with": ["elemental Mg"], "adds_to_formation_energy_eV": 1.92}, "unpaired_electrons": {"+3": 0, "+2": 1, "+1": null, "0": 1, "-1": 0}}, "structure": {"cell": {"a": 12.362}, "sites": [["Mg", "48e", 0.105, 0.1357, 0.6295], ["As", "8a", 0, 0, 0], ["As", "24d", 0.2722, 0, 0.25]], "relaxed_in": "r²SCAN", "starting_structure": "a calculated one from the Materials Project"}, "ground_state": {"method": "r²SCAN", "program": "our DFT code", "energy_above_hull_meV_per_atom": 0, "magnetic_order": "none"}, "notes_on_the_results": {"notes": ["Charges from +3 to −3 were calculated, in a supercell of 80 atoms whose images lie 12.4 Å apart. There, at one mean-value k-point, away from Γ, VASP relaxed 29 defect structures with PBEsol, and then, with r²SCAN, the best at each charge that the defect held. A relaxation stops, often at its first step in the second functional, once it is predicted to gain under 4 meV more in the first or 8 meV in the second, and that gain is counted. One that runs out of steps may have up to 50 meV left. The size correction (after Kumagai and Oba) uses a static permittivity of 11.7.", "The level (+1/0) isn't settled, since if the localised hole comes out too deep, it comes out too near the valence band. The crossing (+1/−1) doesn't depend on that, and lies 0.86 eV above the valence-band top. At the level (0/−1) the hole is localised on and around one As (one with 3 Mg neighbours). Its energy is taken from the orbital that it empties, in the distorted cell with that orbital filled, since r²SCAN would spread it out, and moves with the valence-band top from r²SCAN to HSE06. In our tests holes that spread this far over their neighbours came out 0.2 to 0.3 eV too deep in a cell of the usual size.", "At a charge of −1, it has 1 As at 2.47 Å and 3 Mg at 2.52 Å, and one As atom has moved 1.2 Å away from it. At a charge of +1, it has 3 As at 2.63 to 2.82 Å and 3 Mg at 2.68 to 2.86 Å. At a charge of +2, with one unpaired electron and 41% of the atoms' spin on one As, it has 3 As at 2.60 to 2.76 Å and 3 Mg at 2.84 to 2.97 Å. At a charge of +3, it has 4 As at 2.63 to 2.74 Å and 6 Mg at 3.09 to 3.15 Å. At a charge of 0 the defect has the localised hole. 29% of its orbital is on one As, with 45% in all on three more As, up to 5.7 Å away. The first As's 3 bonds to Mg, of 2.52 Å, lengthen by between 0.05 and 0.10 Å.", "From its element at 0 K, whatever else that would form, it costs 0.06 eV less.", "The following capture's numbers are only for information, and aren't settled, since the carrier is loosely trapped, and in GaN such a one's emission came out 0.8 eV too low. At a charge of 0 the defect can capture an electron from the conduction-band bottom, which frees 0.94 eV. The atoms then move, by 1.8 amu^½ Å in mass-weighted distance, and give 0.30 eV to phonons, so the emission peaks at 0.64 eV. Of that relaxation, 0.09 eV is the correction for the cell's size, mostly for the ions' polarisation beyond it. The motion and its forces are only those within the cell. By the forces that set off that motion, the phonons' mean energy is 35 meV, and so the Huang–Rhys factor is 8.6. That makes the band 0.24 eV wide at half its height in the cold, and 0.31 eV at 300 K. The two states' parabolas cross 0.34 eV up, which is the classical barrier to capture without light. Any error in HSE06's gap passes into these energies.", "The spin isn't settled, since with two unpaired electrons the charge of +1 lies only about 0.07 eV higher than with none. The search stops at a charge of +3, though the defect has more electrons to lose. So a level may be missing, and the formation energy too high where the Fermi level is low.", "These numbers aren't settled, and are only for information. Counted from the valence-band top, the runs put the level (+1/0) at 0.61 eV.", "With the Fermi level at the valence-band top, the formation energy is 8.30 eV at a charge of −3. By these runs that charge is never stable, and in a larger cell the defect may not keep it.", "The charges +2, +1 and 0 are stable by 0.25 eV at most, which is within this method's error, so they may not all be stable. Each charge's spin was chosen at a k-point that splits degenerate levels, and in PBEsol unless another came close there, so a higher one may be the true one. Only its likeliest places were calculated, so a lower one may have been missed. Only the nearest neighbours are listed, so longer bonds may be left out."]}, "run_times": {"this_property": ["Our DFT code, r²SCAN single point (40 atoms, 3×3×3 k-mesh): 24 s on 4 vCPUs (Intel Xeon).", "Our DFT code, HSE06 single point (40 atoms, 2×2×2 k-mesh): 64 s on 32 vCPUs (Intel Xeon).", "Our DFT code, r²SCAN single point with band energies (40 atoms, 3×3×3 k-mesh, bands at 4 k-points): 10 s on 16 vCPUs (Intel Xeon).", "Our DFT code, r²SCAN DFPT Γ-point phonons, permittivity and Born charges with their ground state (40 atoms, 3×3×3 k-mesh, further k-points of its own for the field's response): 2.6 min on 16 vCPUs (AMD EPYC).", "pydefect, finite-size charge corrections, 39 runs: 2 to 3 s each on 4 vCPUs, summing to 88 s.", "Its runs, timed or not, include those on the perfect crystal, and any on an element, but not those behind its hull of competing phases."]}}